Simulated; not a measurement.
{"formula": "BaNi8As4", "space_group": "I4/m", "property": "optical response and colour of a metal", "method": {"name": "r²SCAN", "program": "dft", "known_error": "In our tests on 21 metals, its reflectance near 633 nm missed the measured one by 4 percentage points in the median, but by 19 to 28 in copper, TiN and AuAl₂, and in an earlier test by 38 in VN."}, "notes": ["The spectrum is that of independent particles, without local fields or spin–orbit coupling. The free electrons' damping isn't calculated, but taken as 0.1 eV. The transitions between bands are smeared by 0.1 eV, and their lifetimes, which would smooth peaks and dips, are left out.", "A reflectance is a flat surface's at normal incidence, and the colour is that of its mirror reflection in daylight. They and ε are means over polarisations. The film is free-standing and has that mean ε, and the sunlight is AM1.5G. The sphere is far smaller than the wavelength, and a value for a range is a mean over photon energy.", "The lowest plasmon is taken as the first energy at which ε₁ rises through zero with an ε₂ under 2, or under 5 if that zero is sharp. The strongest peak of energy loss can lie far higher. Over 8 eV ε₁ often grazes zero, so the plasmon can be many eV wide, and another zero could have counted. Its energy hasn't been tested against measurement."], "values": {"unscreened_plasma_energy_of_free_electrons_eV": 2.86, "polarisation_of_plasmon_and_onset": "none, as they are those of the mean ε", "lowest_plasmon_eV": 15.52, "interband_onset_eV": null, "reflectance_percent": {"450 nm": 48, "550 nm": 51, "633 nm": 52, "650 nm": 53}, "permittivity_at_633_nm": {"ε1": -2.6, "ε2": 15}, "interband_ε2": {"0.5 eV": 77, "0.75 eV": 46, "1 eV": 43, "1.25 eV": 30, "1.5 eV": 20, "2 eV": 14, "3 eV": 8.2, "5 eV": 6.5}, "plasmonic_quality_−ε1/ε2_at_633_nm": 0.18, "colour_CIELAB": {"L*": 77, "a*": 0, "b*": 4, "C*": 4}, "sunlight_absorbed_by_an_opaque_piece_percent": 42, "daylight_through_a_10_nm_film_percent": 32, "width_of_hyperbolic_range_eV": 0.0, "absorption_of_a_small_sphere_in_water_um2_per_um3": {"400 to 700 nm": 23, "700 to 1350 nm": 5.9}, "mean_interband_ε2_from_800_to_2500_nm": 40}, "structure": {"cell": {"a": 10.197, "c": 3.7}, "sites": [["Ba", "2a", 0, 0, 0], ["Ni", "8h", 0.0138, 0.3743, 0], ["Ni", "8h", 0.2283, 0.6567, 0], ["As", "8h", 0.2335, 0.4217, 0]], "relaxed_in": "r²SCAN", "starting_structure": "a calculated one, made by putting other elements into a structure from the Materials Project or the Crystallography Open Database and relaxing it with the learned potential PET-OMat"}, "ground_state": {"method": "r²SCAN", "program": "dft", "energy_above_hull_meV_per_atom": 18, "magnetic_order": "none"}, "notes_on_the_results": {"notes": ["The mean ε₁ first rises through zero at 3.50 eV, but with an ε₂ of 6.5 that is too damped to count as a plasmon. The lowest zero that is sharp, or has little loss, is the plasmon at 15.52 eV.", "The mean ε₂ of the transitions between bands is already over 1 at 0.3 eV, the lowest energy that is looked at, so no onset is given. A clear window, in which it stays under 1 just above the plasmon, is looked for only where the plasmon lies under 5 eV.", "Between 0.5 and 5 eV, a small sphere of it in water absorbs with its most prominent peak at 3.96 eV, where its cross-section for each volume is 52 μm² per μm³ and ε is −0.26 + 5.7i for the polarisation that absorbs most. The sphere's plasmon needs ε₁ near −3.5 and a small ε₂.", "From 3.66 eV to 4.04 eV, ε₁ is negative for one polarisation and positive for another, and that is the widest of several such stretches. But to count as hyperbolic it has to be larger in size than ε₂ in both, and no such range is 0.05 eV wide. Within that stretch it comes nearest at 3.72 eV, where ε is 0.47 + 6.5i across c and −0.54 + 7.5i along c."]}, "run_times": {"this_property": ["r²SCAN single point with independent-particle optics (13 atoms, 324 k-points, 162-point k-mesh for the optics, 213 bands, k·p interpolation between the k-points): 2.1 min on 4 vCPUs (AMD EPYC)."]}}